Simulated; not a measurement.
{"formula": "CsNaUCl6", "space_group": "P-31c", "property": "refractive index and optical absorption", "method": {"name": "r²SCAN+U by independent particles, moved to HSE06's gap, without excitons, local fields, phonons or spin–orbit coupling", "program": "dft", "known_error": "We have no test on magnets, and in our tests on 54 other crystals with direct gaps over 1.2 eV, it missed the refractive index measured below the gap by 3% on average."}, "notes": ["In a magnet one shift for all transitions is crude, and those within an ion's own shell, which colour many such crystals, are missing. With uranium, spin–orbit coupling could lower the edge by anything from almost nothing to about 1.2 eV, and no value from this spectrum is corrected for that. If p, d or f levels of uranium form a band edge, spin–orbit coupling mixes them, which can brighten a weak or forbidden transition, though not one that parity forbids. r²SCAN+U misplaces the f levels of uranium, so the transitions from or to them are unreliable.", "Spin–orbit coupling, which is left out, splits a partly filled f shell, and may change the gap and this spectrum markedly.", "The onsets share the error of HSE06's gap. We have no test on such magnets, and in our tests on four magnetic dioxides of actinides HSE06 missed the measured gap by 0.3 eV on average.", "The remaining notes are on the crystal's structure and ground state.", "The ground state's moments on uranium are the spins alone, without the orbital moments that spin–orbit coupling brings. The real moments on uranium, and their order, may be quite different, or they may vanish.", "In our tests on UO₂, CeO₂ and CeF₃, the gap in r²SCAN+U was about 1 to 3 eV too narrow (against the measured gaps in Chen and Kaltsoyannis, J. Phys. Chem. C 126, 11426, 2022; Lukens et al., Chemical Science, 2023; and Itoh et al., Journal of Luminescence, 2009).", "With spin–orbit coupling a gap in r²SCAN+U is usually too narrow, so it needn't be nearer the real one than the gap without.", "r²SCAN+U can choose the wrong magnetic order, or give one to a crystal that really has none."], "caution": "The crystal's structure or ground state is in some doubt; see the notes after the results.", "structure": {"cell": {"a": 7.106, "c": 15.373}, "sites": [["Cs", "2b", 0, 0, 0], ["Na", "2c", "1/3", "2/3", 0.25], ["U", "2d", "2/3", "1/3", 0.25], ["Cl", "12i", 0.0177, 0.3804, 0.6498]], "relaxed_in": "r²SCAN+U (U = 1 eV on uranium)", "starting_structure": "a calculated one from the Alexandria database"}, "values": {"refractive_index_at_long_wavelengths": 1.59, "electronic_permittivity": 2.52, "refractive_index_at_589_nm": 1.61, "birefringence_at_long_wavelengths": 0.003, "birefringence_at_589_nm": 0.003, "abbe_number": 36, "onset_of_direct_absorption_at_1_per_μm_eV": 4.87, "onset_above_band_gap_eV": 1.53, "onset_of_direct_absorption_at_10_per_μm_eV": 4.92, "direct_absorption_at_589_nm_per_μm": 0, "efficiency_of_an_ideal_solar_cell_0.5_μm_thick_by_direct_absorption_percent": 0.3}, "ground_state": {"method": "r²SCAN+U", "program": "dft", "energy_above_hull_meV_per_atom": 13, "magnetic_order": "ferromagnetic", "kind_of_order_is_decided_in_this_method": false}, "notes_on_the_results": {"notes": ["Every transition is moved up by 1.40 eV, which makes the least direct gap 3.33 eV, as in HSE06. That is also its band gap.", "The transition across r²SCAN+U's least direct gap, at M, is forbidden or nearly so: its Kane energy 2|p|²/m is under 0.01 eV. The first transition at that point whose mean Kane energy is 1 eV or more lies 2.60 eV higher.", "Direct absorption that is under 1 per μm, but can still matter in a thick piece, begins at the least direct gap of 3.33 eV.", "Up to 10 eV, the mean ε₂, smoothed by 0.1 eV, has 6 peaks, of which the lowest in energy and the most prominent are 0.52 at 5.0 eV, 1.6 at 6.0 eV, 1.5 at 6.8 eV and 3.3 at 8.0 eV.", "The remaining notes are on the crystal's structure and ground state.", "The magnetic order is undecided, since the lowest states are too close to rank with confidence. The spins lie 7.1 Å or more apart and hardly couple, so they would be paramagnetic at all but the lowest temperatures."]}, "run_times": {"this_property": ["HSE06 single point with band energies (18 atoms, 12 k-points, bands at 3 k-points, spin-polarised): 5.0 min on 16 vCPUs (Intel Xeon).", "HSE06 single point with band energies (18 atoms, 12 k-points, bands at 3 k-points, spin-polarised): 2.6 min on 32 vCPUs (Intel Xeon).", "PBEsol+U single point, 2 runs (18 atoms, 4 k-points, spin-polarised): 20 to 21 s each on 4 vCPUs (Intel Xeon).", "PBEsol+U search for the lowest filling of the orbitals (18 atoms, 4 k-points, spin-polarised, light settings): 68 s on 4 vCPUs (Intel Xeon).", "r²SCAN+U single point with independent-particle optics, 2 runs (18 atoms, 75 k-points, spin-polarised): 59 s (1 k-point for the optics, 62 empty bands) and 15 min (137 empty bands, k·p interpolation between the k-points) on 16 vCPUs (Intel Xeon).", "Together these used 7.2 vCPU-hours."]}}